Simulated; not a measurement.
{"formula": "NaIn2VCl6", "space_group": "Pnnm", "property": "orbital make-up of the electronic states", "method": {"name": "r²SCAN+U+rVV10 (U = 1 eV on V), with Löwdin's projections of the states", "program": "our DFT code", "known_error": "In our tests on eleven compounds of Cr to Ni, VASP's U, which acts on other orbitals than our DFT code's, gave the d states 1 to 9 points more of the valence edge, in one made the lowest empty state another band's, and moved the d states' centre up by up to 0.4 eV and the anion's p down by up to 0.6 in the five where those were compared, while another choice of orbitals often changes a share by 10 to 60% of itself."}, "notes": ["Our DFT code projects the states on free atoms' orbitals, made orthogonal by Löwdin's method, and our own script averages over energy, so counts and shares are approximate.", "A shell's centre is the mean energy of the middle 80% of its filled states, over all its element's atoms, and its marks are the means around their 10% and 90% points. Its count includes its share of the bonds, so a formally empty shell has one too.", "Energies are from the valence-band top, and states are counted down to −17 eV. A shell may have gaps between its marks, so its centre is a mean and needn't be a level. Weight in a distant band can pull a mark far out, and the centre too.", "The U lowers the filled states of the shell that it acts on and raises the empty ones, so these figures depend on its size.", "The shares of the highest filled and the lowest empty state are means over any states that are degenerate with them. Those within 0.3 eV can differ, since a flatter band nearby can outweigh that state.", "The rest of the states lies in shells that aren't named, such as most elements' outer s, or in no orbital, as between the atoms. Most metals' empty p shells aren't projected on, so their neighbours' counts and shares take in part of that weight.", "These states are calculated without spin–orbit coupling, which would split In 5p.", "The remaining notes are on the crystal's structure and ground state.", "In our tests on five chlorides and bromides, the gap in r²SCAN with a U was up to 1.5 eV too narrow.", "r²SCAN+U+rVV10 can choose the wrong magnetic order, or give one to a crystal that really has none.", "With a U, an order of the d orbitals can distort a crystal far more than it really does."], "caution": "The crystal's structure or ground state is in some doubt; see the notes after the results.", "structure": {"cell": {"a": 7.014, "b": 10.058, "c": 7.226}, "sites": [["Na", "2a", 0, 0, 0], ["In", "4g", 0.4662, 0.2774, 0], ["V", "2c", 0, 0.5, 0], ["Cl", "4g", 0.0068, 0.2642, 0], ["Cl", "8h", 0.2422, 0.5013, 0.2302]], "relaxed_in": "r²SCAN+U+rVV10 (U = 1 eV on V)", "starting_structure": "a calculated one from the Alexandria database"}, "values": {"filled_shells": {"In 5s": {"electrons_per_atom": 1.9, "centre_eV": -1.86, "lower_mark_eV": -4.2, "upper_mark_eV": -0.3}, "In 5p": {"electrons_per_atom": 0.7, "centre_eV": null, "lower_mark_eV": null, "upper_mark_eV": -1.1}, "V 3d": {"electrons_per_atom": 3.4, "centre_eV": -2.0, "lower_mark_eV": -5.1, "upper_mark_eV": -0.1}, "Cl 3p": {"electrons_per_atom": 5.5, "centre_eV": -2.49, "lower_mark_eV": -4.0, "upper_mark_eV": -1.1}}, "shares_within_0.3_eV_of_the_valence_band_top_percent": {"V 3d": 49, "Cl 3p": 33, "In 5s": 16, "In 5p": 2, "the rest": 1}, "shares_within_0.3_eV_of_the_conduction_band_bottom_percent": {"V 3d": 83, "Cl 3p": 13, "In 5p": 2, "In 5s": 1, "the rest": 1}, "shares_of_the_highest_filled_state_percent": {"V 3d": 45, "Cl 3p": 36, "In 5s": 18, "the rest": 1}, "shares_of_the_lowest_empty_state_percent": {"V 3d": 83, "Cl 3p": 13, "In 5p": 2, "In 5s": 1, "the rest": 1}}, "ground_state": {"method": "r²SCAN+U+rVV10", "program": "our DFT code", "energy_above_hull_meV_per_atom": 86, "magnetic_order": "antiferromagnetic"}, "notes_on_the_results": {"notes": ["Part of In 5p lies far down, among the s bands, which pull its lower mark down to −14.8 eV, and can pull its centre too, which comes out at −4.62 eV, so neither is given as a value.", "The remaining notes are on the crystal's structure and ground state.", "The crystal's relaxation began in space group Pmmn with 20 atoms in the primitive cell, and didn't keep that symmetry.", "The spins lie 7.0 Å or more apart and hardly couple, so they would be paramagnetic at all but the lowest temperatures.", "The electrons with a U may settle in several states, and this is the lowest that a search found in this cell."]}, "run_times": {"this_property": ["Our DFT code, r²SCAN+U+rVV10 single point with density of states (40 atoms, 3×3×3 k-mesh, 6×6×6 k-mesh for the density of states, spin-polarised): 32 min on 16 vCPUs (Intel Xeon)."]}}